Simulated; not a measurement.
{"formula": "CaFeO3", "space_group": "Pnma", "property": "optical response and colour of a metal", "method": {"name": "r²SCAN+U (U = 2.5 eV on Fe)", "program": "dft", "known_error": "In our tests on 21 metals, its reflectance near 633 nm missed the measured one by 4 percentage points in the median, but by 19 to 28 in copper, TiN and AuAl₂, and in an earlier test by 38 in VN."}, "notes": ["The spectrum is that of independent particles, without local fields or spin–orbit coupling. The free electrons' damping isn't calculated, but taken as 0.1 eV. The transitions between bands are smeared by 0.1 eV, and their lifetimes, which would smooth peaks and dips, are left out.", "A reflectance is a flat surface's at normal incidence, and the colour is that of its mirror reflection in daylight. They and ε are means over polarisations. The film is free-standing and has that mean ε, and the sunlight is AM1.5G. The sphere is far smaller than the wavelength, and a value for a range is a mean over photon energy. The dip is the lowest clear local minimum from 390 to 750 nm, and its place is only rough.", "These are the figures of the magnetic order that is given, and can change much with that order. The plasma energy and colour can be far off if the moments are false.", "The lowest plasmon is taken as the first energy at which ε₁ rises through zero with an ε₂ under 2, or under 5 if that zero is sharp. The strongest peak of energy loss can lie far higher.", "The remaining notes are on the crystal's structure and ground state.", "The measured crystal that matches it was made under high pressure, and may be only metastable at normal pressure.", "r²SCAN+U can choose the wrong magnetic order, or give one to a crystal that really has none."], "caution": "The crystal's structure or ground state is in some doubt; see the notes after the results.", "structure": {"cell": {"a": 5.363, "b": 7.522, "c": 5.313}, "sites": [["Ca", "4c", 0.0399, 0.25, 0.4922], ["Fe", "4a", 0, 0, 0], ["O", "4c", 0.4864, 0.25, 0.5696], ["O", "8d", 0.2129, 0.5365, 0.7128]], "relaxed_in": "r²SCAN+U (U = 2.5 eV on Fe)", "starting_structure": "a measured one from the Crystallography Open Database"}, "values": {"unscreened_plasma_energy_of_free_electrons_eV": 2.88, "least_unscreened_plasma_energy_over_polarisations_eV": 2.82, "polarisation_of_plasmon_and_onset": "none, as they are those of the mean ε", "lowest_plasmon_eV": 4.54, "interband_onset_eV": null, "width_of_clear_window_above_plasmon_eV": 0.0, "reflectance_percent": {"450 nm": 32, "550 nm": 26, "633 nm": 23, "650 nm": 23}, "permittivity_at_633_nm": {"ε1": 3.9, "ε2": 4.7}, "dip_in_reflectance": {"wavelength_nm": 660, "reflectance_percent": 23}, "interband_ε2": {"0.5 eV": 4.0, "0.75 eV": 4.5, "1 eV": 6.7, "1.25 eV": 8.9, "1.5 eV": 6.8, "2 eV": 4.6, "3 eV": 8.2, "5 eV": 1.2}, "colour_CIELAB": {"L*": 58, "a*": -1, "b*": -9, "C*": 9}, "sunlight_absorbed_by_an_opaque_piece_percent": 67, "daylight_through_a_10_nm_film_percent": 57, "width_of_hyperbolic_range_eV": 0.0, "absorption_of_a_small_sphere_in_water_um2_per_um3": {"400 to 700 nm": 16, "700 to 1350 nm": 12}, "mean_interband_ε2_from_800_to_2500_nm": 6.4}, "ground_state": {"method": "r²SCAN+U", "program": "dft", "energy_above_hull_meV_per_atom": 0, "magnetic_order": "ferromagnetic"}, "notes_on_the_results": {"notes": ["The free electrons' plasma energy is 2.88 eV (2.9 along a, 2.9 along b and 2.8 along c). The mean ε₁ first rises through zero at 0.86 eV, but with an ε₂ of 6.4 that is too damped to count as a plasmon. The lowest zero that is sharp, or has little loss, is the plasmon at 4.54 eV. By axis, the lowest plasmons are: 4.61 eV (a zero at 0.88 eV is too damped) along a, 4.54 eV (a zero at 0.86 eV is too damped) along b and none under 8 eV (a zero at 0.85 eV is too damped) along c.", "Up to 8 eV, the mean ε₂ of the transitions between bands has local peaks of 9.0 at 1.3 eV, 8.7 at 3.2 eV and 2.6 at 6.1 eV. It is already over 1 at 0.3 eV, the lowest energy that is looked at, so no onset is given. It is over 1 at the plasmon, so no clear window, in which it would stay under 1, opens there.", "Between 0.5 and 5 eV, a small sphere of it in water absorbs with its most prominent peak at 4.05 eV, where its cross-section for each volume is 91 μm² per μm³ and ε is −1.4 + 3.2i for the polarisation that absorbs most. The sphere's plasmon needs ε₁ near −3.5 and a small ε₂.", "From 4.44 eV to 4.60 eV, ε₁ is negative for one polarisation and positive for another, and that is the widest of several such stretches. But to count as hyperbolic it has to be larger in size than ε₂ in both, and no such range is 0.05 eV wide. Within that stretch it comes nearest at 4.54 eV, where ε is −0.14 + 1.8i along a, 0.00 + 2.0i along b and 0.16 + 1.9i along c.", "The remaining notes are on the crystal's structure and ground state.", "The crystal comes out as a metal with its U, which suits insulators: a U favours moments, and an order of charges or orbitals that would open a gap can be missed."]}, "run_times": {"this_property": ["r²SCAN+U single point with independent-particle optics (20 atoms, 400 k-points, 111 empty bands, spin-polarised): 2.7 h on 16 vCPUs (AMD EPYC)."]}}